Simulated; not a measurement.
{"formula": "NaPO3NH3", "space_group": "P6_3", "property": "point defect", "of": {"defect": "Na vacancy"}, "method": {"name": "r²SCAN supercell at one k-point, searched from several starting structures in PBEsol, corrected for its size, and set against HSE06's band edges", "program": "VASP 6.6.1, with our DFT code for the band edges and the permittivity, and pydefect 0.10.1 for the correction", "known_error": "This sort of defect wasn't checked systematically, but donors' levels deeper than 0.1 eV were 0.4 eV from measured ones on average, and anion vacancies' 0.6 eV, and localised holes were up to 0.8 eV too deep; formation energies were 0.5 eV off for Schottky and Frenkel pairs, nearly all in halides, and a like calculation of neutral oxygen vacancies was 0.8 eV off."}, "notes": ["Charges from +1 to −1 were calculated, in a supercell of 108 atoms whose images lie 9.9 Å apart. There, at one mean-value k-point, away from Γ, VASP relaxed six defect structures with PBEsol, and then, with r²SCAN, the best at each charge that the defect held. A relaxation stops, often at its first step in the second functional, once it is predicted to gain under 4 meV more in the first or 8 meV in the second, and that gain is counted. One that runs out of steps may have up to 50 meV left. The size correction (after Kumagai and Oba) uses a static permittivity of 4.4 to 5.6 by axis.", "The remaining notes are on the crystal's structure and ground state.", "The gap in r²SCAN is typically 20 to 30% too narrow, by our tests."], "caution": "Some of these results are doubtful; see the notes after them.", "values": {"host_band_gap_eV": 7.06, "stable_charges": [0, -1], "further_charges_may_be_stable": true, "transition_levels": [{"charges": "0/-1", "above_valence_band_eV": 1.85, "below_conduction_band_eV": 5.22, "kind": "hole localised at the defect"}], "formation_energy_with_fermi_level_at_valence_band_top_eV": {"0": 2.55, "-1": 4.4}, "formation_energy_with_fermi_level_in_mid_gap_eV": 0.87, "growth_for_these_energies": {"chemical_potentials_from_elements_at_0_K_eV": {"Na": -2.3}, "in_equilibrium_with": ["N₂ gas at 1000 K and 1 bar", "solid NaPO₃ from the Materials Project", "solid (NH₄)₄P₄O₁₂ from the Materials Project"]}, "opposite_growth": {"chemical_potentials_from_elements_at_0_K_eV": {"Na": -2.07}, "in_equilibrium_with": ["N₂ gas at 1000 K and 1 bar", "elemental P", "solid Na₅P₃O₁₀ from the Materials Project", "solid NaPO₃ from the Materials Project"], "adds_to_formation_energy_eV": 0.23}, "unpaired_electrons": {"0": 1, "-1": 0}, "capture_of_a_carrier": {"charge_before": 0, "captures": "electron", "zero_phonon_line_eV": 5.22, "relaxation_energy_eV": 1.48, "mean_phonon_energy_meV": 112, "huang_rhys_factor": 13.2, "classical_barrier_to_nonradiative_capture_eV": 2.37, "emission_peak_if_radiative_eV": 3.74, "emission_width_at_300_K_eV": 0.97}}, "structure": {"cell": {"a": 5.743, "c": 5.995}, "sites": [["Na", "2a", 0, 0, 0], ["P", "2b", "1/3", "2/3", 0.1901], ["O", "6c", 0.1495, 0.3739, 0.2485], ["N", "2b", "1/3", "2/3", 0.8923], ["H", "6c", 0.1549, 0.6473, 0.8314]], "relaxed_in": "r²SCAN", "starting_structure": "a calculated one from the Materials Project"}, "ground_state": {"method": "r²SCAN", "program": "our DFT code", "energy_above_hull_meV_per_atom": 0, "magnetic_order": "none"}, "notes_on_the_results": {"notes": ["Aligned by the mean electrostatic potential, HSE06's valence-band top lies 0.81 eV below r²SCAN's, and its conduction-band bottom 0.35 eV above r²SCAN's, whose gap is 5.90 eV with the supercell's settings. Unless it is said below, a deep level stays put while those edges move, so its depth changes by that edge's shift.", "At the level (0/−1) the hole is localised on a pair of O that were 2.54 Å apart. Its energy is taken from the orbital that it empties, in the distorted cell with that orbital filled, since r²SCAN would spread it out, and moves with the valence-band top from r²SCAN to HSE06. It isn't known whether the defect can turn positive, since no starting structure put a second hole into the first one's distortion.", "At a charge of −1, its 6 nearest O (at first 2.40 Å away) move about 0.15 Å outwards, and its 3 nearest H (at first 2.78 Å away) move about 0.15 Å inwards. At a charge of 0 the defect has the localised hole. It is shared by two O, which close from 2.54 to 2.33 Å and hold 58% and 33% of its orbital.", "By these energies the crystal can't form from H₂, N₂ and O₂ at 1000 K and 1 bar (−0.71 eV for H, −1.03 eV for N and −1.10 eV for O), so the growth that needs the least of those gases is taken, whether or not it is the best.", "At a charge of 0 the defect can capture an electron from the conduction-band bottom, which frees 5.22 eV. The atoms then move, by 2.8 amu^½ Å in mass-weighted distance, and give 1.48 eV to phonons, so the emission peaks at 3.74 eV. Of that relaxation, 0.42 eV is the correction for the cell's size, mostly for the ions' polarisation beyond it. The motion and its forces are only those within the cell. By the forces that set off that motion, the phonons' mean energy is 112 meV, and so the Huang–Rhys factor is 13. That makes the band 0.96 eV wide at half its height in the cold, and 0.97 eV at 300 K. The two states' parabolas cross 2.4 eV up, which is the classical barrier to capture without light. Any error in HSE06's gap passes into these energies. Stiff modes rule the phonons' mean energy, so the Huang–Rhys factor is a lower bound. In our tests in GaN, this method's emission peaks were 0.15 to 0.9 eV too low.", "By this method a hole also traps itself in the perfect crystal, by 0.96 eV, so no more than the rest of its depth binds it to the defect.", "With the Fermi level less than 2.66 eV below the conduction-band bottom its energy is below zero, so it would form until it had pushed the Fermi level back.", "HSE06 often makes so wide a gap too narrow, by a few tenths of an eV or, in the widest, by over 2 eV, so levels may lie further from one edge or both than is given, and one just inside the true gap may be missed. The edges' error also passes into the formation energies of charged states, and of those with a shallow or localised carrier."]}, "run_times": {"this_property": ["Our DFT code, r²SCAN single point (18 atoms, 4×4×4 k-mesh): 7 s on 4 vCPUs (AMD EPYC).", "Our DFT code, HSE06 single point (18 atoms, 4×4×4 k-mesh): 22 s on 16 vCPUs (AMD EPYC).", "Our DFT code, r²SCAN single point with band energies (18 atoms, 5×5×5 k-mesh, bands at 4 k-points): 12 s on 4 vCPUs (AMD EPYC).", "Our DFT code, r²SCAN DFPT Γ-point phonons, permittivity and Born charges with their ground state (18 atoms, 4×4×4 k-mesh, further k-points of its own for the field's response): 21 s on 16 vCPUs (AMD EPYC).", "pydefect, finite-size charge corrections, 13 runs: 2 to 4 s each on 4 vCPUs (AMD EPYC), summing to 36 s.", "Its runs, timed or not, include those on the perfect crystal, and any on an element, but not those behind its hull of competing phases."]}}